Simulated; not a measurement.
{"formula": "Mg10Si3O14(OH)4", "space_group": "Pnnm", "property": "relaxed structure and ground state", "method": {"name": "RPBE", "program": "dft", "in_general": "The crystal is relaxed with density functional theory in a plane-wave PAW code, using RPBE, a GGA functional, with spin. DFT starts from a learned potential's guess (PET-MAD or PET-OMat) where that lies near the starting structure, and from the starting structure too where the guess goes far. A few collinear magnetic orders are tried wherever a moment survives, and the relaxation keeps the starting symmetry unless such an order lowers it. All this is at 0 K, for perfectly ordered crystals, without zero-point energy, spin–orbit coupling, a Hubbard U or long-range dispersion forces."}, "values": {"volume_Å3_per_atom": 9.49, "density_g_per_cm3": 3.1, "formation_energy_eV_per_atom": -2.29, "band_gap_eV": 4.82, "least_direct_gap_eV": 4.82, "magnetic_order": "none"}, "structure": {"cell": {"a": 5.221, "b": 14.28, "c": 8.91}, "sites": [["Mg", "4e", 0, 0, 0.3415], ["Mg", "4f", 0, 0.5, 0.3217], ["Mg", "4g", 0.3289, 0.1747, 0], ["Mg", "8h", 0.1587, 0.8231, 0.1764], ["H", "8h", 0.0791, 0.1927, 0.3977], ["Si", "2a", 0, 0, 0], ["Si", "4g", 0.0143, 0.3769, 0], ["O", "4g", 0.008, 0.2597, 0], ["O", "4g", 0.2906, 0.5861, 0], ["O", "4g", 0.3035, 0.9211, 0], ["O", "8h", 0.0185, 0.2476, 0.3414], ["O", "8h", 0.1434, 0.073, 0.1444], ["O", "8h", 0.1673, 0.4136, 0.1556]], "relaxed_in": "RPBE", "starting_structure": "a published one from the Crystallography Open Database, whose coordinates are uncertain", "before_relaxation": {"space_group": "Pnn2", "cell": {"a": 5.109, "b": 14.024, "c": 8.733}, "sites": [["Mg", "2a", 0, 0, 0], ["Mg", "2a", 0, 0, 0.317], ["Mg", "2b", 0, 0.5, 0.3339], ["Mg", "2b", 0, 0.5, 0.9755], ["Mg", "4c", 0.1539, 0.176, 0.8383], ["Mg", "4c", 0.1642, 0.1775, 0.4873], ["Mg", "4c", 0.1721, 0.3269, 0.1572], ["H", "4c", 0.1, 0.8, 0.0625], ["H", "4c", 0.18, 0.73, 0.2125], ["Si", "2a", 0, 0, 0.6548], ["Si", "4c", 0.0141, 0.6234, 0.6574], ["O", "4c", 0.0048, 0.7402, 0.6555], ["O", "4c", 0.012, 0.7552, 0.0005], ["O", "4c", 0.022, 0.7505, 0.3174], ["O", "4c", 0.144, 0.924, 0.5094], ["O", "4c", 0.147, 0.9298, 0.8006], ["O", "4c", 0.153, 0.5855, 0.5026], ["O", "4c", 0.185, 0.5889, 0.8146], ["O", "4c", 0.1931, 0.5783, 0.1575], ["O", "4c", 0.2088, 0.9153, 0.1689]]}}, "measured": ["Measured at an unlisted temperature: a = 5.089 Å, b = 13.968 Å and c = 8.696 Å (Pacalo and Parise, American Mineralogist 77, 681, 1992; COD 9001445). That crystal was made under high pressure. The relaxed volume is 7.5% larger. In the measured cell, the relaxed fractional coordinates put every atom within 0.09 Å of its measured place.", "The calculation began from the structure of COD 9007379 (Koch-Müller et al., Physics and Chemistry of Minerals, 2005)."], "notes_on_the_results": {"notes": ["Relaxed Mg₁₀Si₃O₁₄(OH)₄: space group Pnnm, 70 atoms in the primitive cell, 9.49 Å³ per atom, 3.10 g/cm³", "The crystal began in space group Pnn2 with 70 atoms in the primitive cell, and ended within 0.03 Å of this higher symmetry.", "Neighbours: Mg1, Mg2 and Mg3 have 6 O at 2.05 to 2.36 Å [MgO₆ octahedron, uneven bonds, angles 72 to 100°]. Mg4 has 6 O at 2.01 to 2.24 Å [MgO₆ octahedron, uneven bonds, angles 74 to 100°]. H has 1 O at 0.98 Å, and faces 1 O at 1.90 Å (O–H···O 177°). Si1 has 6 O (4 at 1.82 and 2 at 1.94 Å) [SiO₆ octahedron]. Si2 has 4 O (1 at 1.67 and 3 at 1.68 Å) [SiO₄ tetrahedron]. O1 and O6 have 1 Si at 1.67 to 1.68 Å and 3 Mg at 2.07 to 2.18 Å. O2 has 1 Si at 1.68 Å and 2 Mg at 2.17 Å. O3 has 1 Si at 1.94 Å and 5 Mg (2 at 2.20, 2 at 2.24 and 1 at 2.36 Å). O4 has 1 H at 0.98 Å and 3 Mg (2 at 2.01 and 1 at 2.05 Å). O5 has 1 Si at 1.82 Å and 4 Mg (1 at 2.16, 1 at 2.17 and 2 at 2.18 Å). The shortest Mg–Mg distance is 2.82 Å, Mg–Si 3.03 Å and Si–Si 3.52 Å.", "DFT ends in this structure both from the starting structure and from a learned potential's guess.", "Formation energy: −2.290 eV per atom, from hcp Mg (space group P6_3/mmc), H₂ molecules, Si (space group Fd-3m) and O₂ molecules.", "Magnetism: no moments survive from a start with parallel spins.", "Band gap (RPBE): 4.82 eV, direct, at Γ."]}, "run_times": {"this_calculation": ["The learned potential PET-MAD, first guess at the structure, which DFT may not use (70 atoms): 20 s on 4 vCPUs (AMD EPYC).", "RPBE single point, 3 runs (70 atoms): from 16 s to 25 s (both of those: 16 k-points, spin-polarised) on 16 vCPUs (AMD EPYC), summing to 64 s.", "RPBE relaxation, 2 runs (70 atoms): 24 s (12 k-points, 10 steps) and 25 s (16 k-points, 8 steps) on 16 vCPUs (AMD EPYC).", "RPBE single point with band energies, 2 runs (70 atoms, 16 k-points): 11 s (bands at 5 k-points) and 25 s (bands at 46 k-points) on 16 vCPUs.", "Together these used 41 vCPU-minutes."]}}